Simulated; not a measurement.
{"what": "The passage of one Ni atom through monolayer 1T-ZrS₂ with one S vacancy in the upper face.", "series": ["Metals through monolayer 1T-ZrS₂ with one S vacancy in the upper face (the metal changes)", "Ni through openings in monolayer 1T-ZrS₂ (the opening changes)", "Ni through sheets with one chalcogen vacancy in the upper face (the sheet changes)"], "method": "Plane-wave PAW DFT in our DFT code, with a smooth cutoff about 480 eV, Gaussian smearing of 0.01 eV, a dipole correction and a search for lower electronic states at each minimum and top. Structures, and every value that names no other method, are from r²SCAN+rVV10 on Γ alone, at its own lattice constant. The values of HSE06+rVV10, rev-vdW-DF2, RPBE are single points at those structures, and not their own minima or saddles. HSE06's rVV10 has our DFT code's own fitted damping. RPBE has no dispersion. Each value under energies includes the change that r²SCAN+rVV10 gave on a Γ-centred 3×3 k-mesh. The periodic cell is neutral, with one guest, and the sheet free-standing, with no substrate, metal film or field. Energies are static, with no zero-point or thermal terms, and with collinear spin and no spin–orbit coupling.", "search": "The learned potential PET-MAD-S 1.6 proposed the structures: it dropped the atom on up to ten spots of each face (or of one, where they're alike) and put it at 16 random places in the sheet, all within 2.7 Å of the defect's middle, and relaxed 15 ways through, of which 2 had their minima relaxed in DFT. The minima and tops given here were then relaxed in r²SCAN+rVV10, with every atom free and the cell fixed, the tops by a climbing elastic band. The atom was also dropped into the widest channel, and straight over the potential's best landing, in r²SCAN+rVV10 itself. The path is the lowest over all those hops, which may be joined through copies by symmetry. Hops that looked far lower than the highest weren't climbed. No path was tried on which the atom stays behind in place of one of the sheet's, so a lower route may exist.", "lab_check": "The barriers are unchecked, as we found no measured one for a metal's passage through a known opening. Against related measurements, mostly on supported sheets or bulk crystals, r²SCAN+rVV10 missed two of our marks. Taking a top under the free atom's energy plus 0.3 eV as passable, it gave 4 of 5 reported outcomes (3 of them inferred with DFT's help), but not the only one that was blocked, Au at bilayer silica. For K on graphene it gave a binding 46% (0.46 eV) stronger, and a height just over 7% lower, than those on graphite, against marks of 25% and 7%. It met our marks on 6 bond lengths in graphene's holes (1.2% off on average; 4 are EXAFS fits of N-doped carbon powders) and on adatoms' sites and magnetism (5 of 6 right, but not Co's site).", "known_errors": "The search can miss a lower path or minimum. A second one, with other random starts and twice the effort, moved 5 of 58 random cases' barriers by over 0.1 eV: one down by 0.4 eV (53%), and four up by 8 to 14%. Another learned potential led DFT to a barrier over 0.1 eV lower in 2 of 27 (by 4 to 5%), and to such a deeper minimum in 1 of 28 (by 7% of its binding). Cells about twice as large moved 10 barriers by 0.05 eV on average (1.5% of their mean, but 45% of the smallest), and their binding energies by up to 7%, though the cases that depend most on the k-mesh weren't among them. In 4 cases VASP, on the same structures, differed by up to 0.02 eV in the barrier (at most 8%) and up to 0.13 eV in the binding energy (29% of that one).", "definitions": "A minimum counts if the guest has pulled none of the sheet's atoms from its place and lies within 3.5 Å of the defect's axis, or else only where no other was found. A landing is the lowest such one that an atom dropped from that side relaxed into, which can lie within the sheet, or at which the proposed paths stopped at over 1.9 Å from the middle on that side, if the way from there has the same top. A barrier is the path's top over that landing, so it leaves out the energy to get away again afterwards. The binding energy is the free atom's and the empty sheet's, less that of the deepest minimum that counts, which needn't lie on the path. A height is over the sheet's middle plane, as that lies about the atom. The solid metal is fcc Ni.", "empty_sheet": {"cell": "Zr16S31", "unstrained_lattice_constant_A": 3.678, "faces_are_alike": false, "widest_straight_channel_radius_to_the_nuclei_A": 2.06, "cell_moment_muB": {"r²SCAN+rVV10": 0.0, "HSE06+rVV10": 0.0, "rev-vdW-DF2": 0.0, "RPBE": 0.0}, "highest_filled_and_lowest_empty_level_from_the_upper_vacuum_eV": {"r²SCAN+rVV10": [-5.3, -5.15], "HSE06+rVV10": [-5.33, -5.0]}, "about": "This is the lowest form that was found from starts near the plain cut. One whose atoms have hopped to other sites could be lower.", "largest_move_as_the_opening_relaxed_A": 0.44}, "free_atom_moment_muB": {"r²SCAN+rVV10": 2.0, "HSE06+rVV10": 2.0, "rev-vdW-DF2": 2.0, "RPBE": 2.0}, "energies": {"barrier_from_above_eV": {"r²SCAN+rVV10": 1.48, "HSE06+rVV10": 1.39, "rev-vdW-DF2": 1.27, "RPBE": 1.51}, "barrier_from_below_eV": {"r²SCAN+rVV10": 2.09, "HSE06+rVV10": 1.96, "rev-vdW-DF2": 1.92, "RPBE": 2.18}, "binding_energy_eV": {"r²SCAN+rVV10": 4.78, "HSE06+rVV10": 3.85, "rev-vdW-DF2": 4.91, "RPBE": 4.15}, "top_over_the_free_atom_eV": {"r²SCAN+rVV10": -2.69, "HSE06+rVV10": -1.89, "rev-vdW-DF2": -2.99, "RPBE": -1.96}, "deepest_minimum_over_the_solid_metal_eV": {"r²SCAN+rVV10": 0.07}, "top_over_the_solid_metal_eV": {"r²SCAN+rVV10": 2.16}, "deepest_minimum_over_an_adatom_on_the_perfect_sheet_eV": {"r²SCAN+rVV10": -0.28, "HSE06+rVV10": -0.28, "rev-vdW-DF2": -0.2, "RPBE": -0.18}, "top_over_an_adatom_on_the_perfect_sheet_eV": {"r²SCAN+rVV10": 1.81, "HSE06+rVV10": 1.68, "rev-vdW-DF2": 1.72, "RPBE": 2.0}}, "agreement": {"barrier_from_above": "The 4 functionals span 0.24 eV (16% of r²SCAN+rVV10's value), and agree on the sign.", "binding_energy": "The 4 functionals span 1.06 eV (22% of r²SCAN+rVV10's value), and agree on the sign.", "top_over_the_free_atom": "The 4 functionals span 1.10 eV (41% of r²SCAN+rVV10's value), and agree on the sign."}, "rates": {"about": "log₁₀ of the passages a second of an atom at the upper landing, by Arrhenius's law with an assumed, and not calculated, attempt frequency of 10¹³ per second. It leaves out getting away on the far side, and the atom's leaving by easier ways.", "at_100_C": {"r²SCAN+rVV10": -7.0, "HSE06+rVV10": -5.8, "rev-vdW-DF2": -4.2, "RPBE": -7.4, "spread_in_decades": 3.2}, "at_400_C": {"r²SCAN+rVV10": 1.9, "HSE06+rVV10": 2.6, "rev-vdW-DF2": 3.5, "RPBE": 1.7, "spread_in_decades": 1.8}}, "landing_from_above": {"height_A": 1.61, "nearest_neighbours_A": {"S": [2.17, 2.17], "Zr": [2.66, 2.66, 2.67]}, "guest_hirshfeld_moment_muB": 0.0, "guest_bader_charge_e": -0.22, "largest_move_of_a_sheet_atom_A": 0.37, "cell_moment_muB": {"r²SCAN+rVV10": 0.0, "HSE06+rVV10": 0.0, "rev-vdW-DF2": 0.0, "RPBE": 0.0}, "highest_filled_and_lowest_empty_level_from_the_upper_vacuum_eV": {"r²SCAN+rVV10": [-5.6, -5.12], "HSE06+rVV10": [-5.71, -4.98]}}, "landing_from_below": {"height_A": -1.37, "nearest_neighbours_A": {"S": [2.15, 2.15, 2.15], "Zr": [2.72, 2.72, 2.72]}, "guest_hirshfeld_moment_muB": 0.0, "guest_bader_charge_e": 0.08, "largest_move_of_a_sheet_atom_A": 0.12, "cell_moment_muB": {"r²SCAN+rVV10": 0.0, "HSE06+rVV10": 0.0, "rev-vdW-DF2": 0.0, "RPBE": 0.0}, "highest_filled_and_lowest_empty_level_from_the_upper_vacuum_eV": {"r²SCAN+rVV10": [-5.34, -5.17], "HSE06+rVV10": [-5.37, -5.01]}}, "top_of_the_path": {"height_A": 0.37, "nearest_neighbours_A": {"S": [2.37], "Zr": [2.41, 2.41, 2.51]}, "guest_hirshfeld_moment_muB": 0.0, "guest_bader_charge_e": -0.41, "largest_move_of_a_sheet_atom_A": 0.23, "cell_moment_muB": {"r²SCAN+rVV10": 0.0, "HSE06+rVV10": 0.0, "rev-vdW-DF2": 0.0, "RPBE": 0.0}, "highest_filled_and_lowest_empty_level_from_the_upper_vacuum_eV": {"r²SCAN+rVV10": [-5.54, -5.29], "HSE06+rVV10": [-5.39, -5.06]}, "energy_of_bending_the_sheet_alone_eV": 0.48}, "path": {"about": "From above to below, in r²SCAN+rVV10, without the finer mesh. Energies count from the landing from above, and the images' include the smearing's entropy.", "steps": [{"minimum_eV": 0.0, "height_A": 1.61, "nearest_neighbours_A": {"S": [2.17, 2.17], "Zr": [2.66, 2.66, 2.67]}}, {"hop": "climbed", "top_eV": 0.2, "images_height_A": [1.61, 1.6, 1.45, 1.21, 0.88], "images_eV": [0.0, 0.0, 0.08, 0.2, 0.05], "images_cell_moment_muB": [0, 0, 0, 0, 0]}, {"minimum_eV": 0.05, "height_A": 0.88, "nearest_neighbours_A": {"S": [2.19, 2.19, 2.23], "Zr": [2.59, 2.61, 2.61]}}, {"hop": "climbed", "top_eV": 1.42, "images_height_A": [0.88, 1.62, 1.43, 1.37, 0.37, -0.54, -1.38], "images_eV": [0.05, 0.0, 0.32, 0.17, 1.42, 0.27, -0.75], "images_cell_moment_muB": [0, 0, 0, 0, 0, 0, 0], "its_dips_relaxed": [{"minimum_eV": 0.14, "height_A": 1.43, "nearest_neighbours_A": {"Zr": [2.58, 2.58, 2.58]}}]}, {"minimum_eV": -0.75, "height_A": -1.37, "nearest_neighbours_A": {"S": [2.15, 2.15, 2.15], "Zr": [2.72, 2.72, 2.72]}}], "crosses_this_far_from_the_axis_A": 0.2, "higher_paths_tops_eV": [1.58]}, "structures": {"about": "Cartesian positions in Å, from r²SCAN+rVV10, of the guest and of 24 of the sheet's atoms about its way.", "cell": [[14.714, 0.0, 0.0], [-7.357, 12.742, 0.0], [0.0, 0.0, 17.0]], "empty": ["Zr -2.12 1.22 -0.30", "S -1.79 -1.03 -1.42", "S -1.84 3.08 1.37", "S -3.85 2.22 -1.59", "Zr 0.00 -2.44 -0.30", "S 1.75 -3.13 1.37", "S 0.00 -4.44 -1.59", "Zr 2.12 1.22 -0.30", "S 3.59 0.05 1.37", "S 1.79 -1.03 -1.42", "Zr 0.00 4.25 0.01", "S 1.84 3.08 1.37", "S 0.00 2.06 -1.42", "S -1.85 5.32 -1.41", "Zr 3.68 -2.12 0.01", "S 3.68 -4.26 -1.41", "S 3.85 2.22 -1.59", "Zr -5.59 1.06 0.07", "S -3.59 0.05 1.37", "S -5.53 -1.05 -1.41", "Zr -1.88 -5.37 0.07", "Zr -3.68 -2.12 0.01", "S -1.75 -3.13 1.37", "S -3.68 -4.26 -1.41"], "landing_from_above": ["Ni -1.73 -1.00 1.38", "Zr -1.93 1.03 -0.33", "S -1.92 -1.11 -1.76", "S -1.81 3.03 1.35", "S -3.81 2.17 -1.51", "Zr -0.07 -2.19 -0.33", "S 1.72 -3.08 1.35", "S -0.03 -4.39 -1.51", "Zr 2.07 1.20 -0.24", "S 3.58 0.04 1.41", "S 1.82 -1.01 -1.47", "Zr 0.00 4.23 0.02", "S 1.82 3.08 1.41", "S 0.04 2.09 -1.47", "S -1.86 5.29 -1.41", "Zr 3.66 -2.12 0.02", "S 3.65 -4.25 -1.41", "S 3.82 2.21 -1.48", "Zr -5.47 1.05 0.06", "S -3.64 0.03 1.44", "S -5.56 -1.04 -1.43", "Zr -1.83 -5.26 0.06", "Zr -3.66 -2.11 -0.08", "S -1.80 -3.17 1.44", "S -3.68 -4.30 -1.43"], "landing_from_below": ["Ni 0.00 0.00 -1.48", "Zr -2.10 1.21 -0.24", "S -1.86 -1.08 -1.50", "S -1.84 3.10 1.40", "S -3.81 2.20 -1.58", "Zr 0.00 -2.42 -0.24", "S 1.77 -3.15 1.40", "S 0.00 -4.40 -1.58", "Zr 2.09 1.21 -0.24", "S 3.61 0.04 1.40", "S 1.86 -1.07 -1.50", "Zr 0.00 4.24 0.01", "S 1.84 3.10 1.40", "S 0.00 2.15 -1.50", "S -1.85 5.32 -1.40", "Zr 3.67 -2.12 0.01", "S 3.68 -4.27 -1.41", "S 3.81 2.20 -1.58", "Zr -5.59 1.05 0.06", "S -3.61 0.04 1.40", "S -5.53 -1.06 -1.41", "Zr -1.88 -5.36 0.06", "Zr -3.67 -2.12 0.01", "S -1.77 -3.14 1.40", "S -3.68 -4.26 -1.41"], "top_of_the_path": ["Ni -0.20 -0.11 0.25", "Zr -2.09 1.30 -0.27", "S -1.71 -0.99 -1.35", "S -1.83 3.17 1.40", "S -3.92 2.26 -1.54", "Zr 0.08 -2.46 -0.27", "S 1.83 -3.17 1.40", "S 0.00 -4.53 -1.53", "Zr 1.92 1.11 -0.32", "S 3.56 0.01 1.36", "S 1.89 -1.14 -1.54", "Zr 0.00 4.27 -0.01", "S 1.79 3.07 1.36", "S -0.04 2.21 -1.54", "S -1.88 5.32 -1.43", "Zr 3.70 -2.14 -0.01", "S 3.67 -4.29 -1.43", "S 3.82 2.21 -1.51", "Zr -5.59 1.07 0.10", "S -3.60 0.09 1.40", "S -5.48 -1.03 -1.39", "Zr -1.87 -5.37 0.10", "Zr -3.64 -2.10 0.07", "S -1.72 -3.16 1.40", "S -3.63 -4.23 -1.39"]}, "run_times": ["relaxation with r²SCAN+rVV10 in our DFT code (3 atoms): 7 s on 8 vCPUs (AMD EPYC).", "starting structures, relaxed by the learned potential PET-MAD-S 1.6 (47 atoms): 32 s on 4 vCPUs (AMD EPYC).", "r²SCAN+rVV10 relaxations in our DFT code, with searches for lower electronic states, 28 runs (47 to 48 atoms): 45 to 455 s each on 16 vCPUs (AMD EPYC, Intel Xeon).", "a search for resting places and paths, by the learned potential PET-MAD-S 1.6 (48 atoms): 807 s on 8 vCPUs (AMD EPYC).", "r²SCAN+rVV10 climbing elastic band in our DFT code, with a search for lower electronic states at its top, 5 runs (48 atoms): 232 to 1,343 s each on 16 vCPUs (AMD EPYC).", "single points in our DFT code, with searches for lower electronic states, by r²SCAN+rVV10, rev-vdW-DF2, RPBE, 5 runs (1 to 48 atoms): 107 to 1,909 s each on 16 vCPUs (AMD EPYC, Intel Xeon).", "HSE06+rVV10 single point in our DFT code, started from r²SCAN+rVV10's, with searches for lower electronic states, 5 runs (1 to 48 atoms): 30 to 53 s each on one H200.", "single points in our DFT code, with searches for lower electronic states, by r²SCAN+rVV10 (47 atoms): 600 s on 16 vCPUs (Intel Xeon).", "r²SCAN+rVV10 relaxation of the solid metal in our DFT code (1 atoms): 8 s on 8 vCPUs (AMD EPYC)."]}